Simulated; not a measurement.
{"subject": "A step of wet etching: the Ge–H bond of GeH₂(SiH₃)–H, attacked in water by HF, with 3 further water molecules", "context": "The cluster is a free molecule that stands for one site of SiGe, with no lattice to hold it. The etchant is met in dilute HF. Clusters and etchants are crossed systematically, so this needn't be a workable etch, and one step's rate isn't a film's etch rate.", "cluster_smiles": "[SiH3][GeH2:1][H:2]", "etchant_smiles": "[FH:3]", "numbered_atoms": "1 is the centre, 2 leaves it, and 3 or an atom like it attacks. Protons on N, O, S and halogens are free to move, so the names are of the starting forms.", "total_charge": 0, "method": {"search": "A learned potential (OrbMol-v2), with a correction for the solvent that we fitted to DFT, searched at random for the complexes, intermediates and saddles, with protons passing directly or by way of the other molecules. It kept only paths on which the named etchant breaks the named bond, though a water may bind the centre too, and which leave the cluster's other bonds whole. So an attack by another of the molecules, on another bond or on a capping group may be faster. Most of that search ran on a quicker network that we taught to copy the potential, which then refined the lowest. All structures are closed shells, so no path by way of radicals, or of the solid's own electrons and holes, was searched.", "structures_and_vibrations": "B3LYP-D4 in PySCF, in a C-PCM continuum of water with SMD's radii (but at least 2 Å for metals), then converged the lowest candidates, followed each saddle downhill to both its ends by relaxations in short steps, and gave the vibrations, by differences of its forces. Its basis is def2-SVP on H to F, and def2-TZVP on heavier atoms without the main groups' f functions, with diffuse functions on N, chalcogens and halogens. Every structure, vibration and energy here is from DFT or beyond. ", "energies": "Final energies are single points by PySCF, in the def2-TZVPD basis with density fitting, in SMD's continuum of water at 25 °C, with SMD18's radii for Br and I and at least 2 Å for each metal. Elements past Kr have def2's scalar-relativistic core potentials, and there is no other relativity, no spin–orbit coupling and no counterpoise correction. The second continuum is C-PCM, with 1.2 times the van der Waals radii (1.32 Å for H, and at least 2.4 Å for metals) and no surface tensions. The values in a vacuum are on the same structures. There most ions with two or more negative charges don't bind their last electrons, which only the basis holds in. CCSD(T) is a composite estimate of its basis limit in a vacuum, with ωB97M-V's solvation energy added: Hartree–Fock in quadruple zeta, MP2's correlation extrapolated from triple and quadruple zeta (both by PySCF), and Psi4's DLPNO-CCSD(T) less its local MP2 in triple zeta, with its normal cut-offs, but for a tight one on pairs and looser ones on triples. The bases are jun-cc-pV(n+d)Z for H, B to F and Al to Cl, cc-pwCVnZ for the d block, and aug-cc-pwCVnZ less its highest diffuse shell for the heavier p block, with core potentials from Cu on. The d block's outer cores and the heavier p block's d shells are correlated, and other cores are frozen. On 14 small reactions of ours, the local approximation was 0.014 eV (0.6% of their mean size) from canonical CCSD(T) on average, and at most 0.04 eV (3%), and bound every complex a little too weakly.", "charges_and_bond_orders": "Charges, Wiberg's bond orders (both in intrinsic atomic orbitals) and frontier levels are ωB97M-V's in SMD. Atoms are numbered by their lines in that point's own structure, and angles are in degrees.", "free_energies": "A free energy adds to each method's energy the zero-point and thermal terms of a rigid rotor and harmonic oscillator, with Grimme's free-rotor entropy for soft modes, at 1 mol/L. Each state is the lowest arrangement that was found for it, with no symmetry number or entropy of conformers, so values are for one bond. Changes of conformer and of hydrogen bonds, the moves of protons away from an intermediate's centre or within the reactants' and products' complexes, and a metal's uptake of water are all taken to be fast.", "barriers_and_rates": "The barrier is the largest rise in free energy along the path, from the separate reactants, their complex, or any intermediate that is reached before that rise's top. B3LYP-D4, with estimated thermal terms, judges which minima off the path are so reached. But where such a minimum seemed deep enough to raise the barrier, and its way in lay within about 30 kJ/mol of that top, ωB97M-V at 25 °C settles it for all methods. Every method's barrier is along the path that is lowest by ωB97M-V, which needn't be its own lowest. Rates are Eyring's, with no tunnelling or recrossing. The continuum is that of pure water at 25 °C at every temperature, which is a rough stand-in for a hot or concentrated bath, and its own entropy is counted in the energy. Bringing molecules together costs a gas's entropy here, so a barrier from the separate reactants probably grows too fast with temperature, by roughly 15 kJ/mol in 100 K, and these rates give no reliable activation energy."}, "known_errors": "These calculations missed their check against measurements, in every method. On 31 measured rates of molecules in water, ωB97M-V's barriers are 13 kJ/mol (17%) off on average, which is over a hundredfold in rate. It orders 49 of 53 clearly different pairs of molecules' rates rightly, but its differences are about as far off as the measured ones are large. Against 19 etch rates of Si, Ge and their compounds, each taken as one site's barrier, it's 27 kJ/mol (30%) off, and orders only 16 of 21 clear pairs rightly, so it doesn't predict selectivities. Its 22 activation energies are 30 kJ/mol (51%) too low on average. No molecule tested an oxidation, fluoride's attack on Si, or any bond of Si or Ge but Si–O, and nothing tested HfO₂, ZrO₂, a low-k film or any III–V compound but AlN. For bonds of Ge, ωB97M-V rightly makes SiGe slower than Si in TMAH, but with a barrier 40 kJ/mol (46%) too high. That of Ge in H₂O₂ is 57 (83%) too high, which wrongly makes it slower than Si there, though it really etches far faster. In our own tests, three new searches in place of the one, with an earlier and less thorough way of following them up, moved 102 barriers by 4 kJ/mol (6%) on average, 13 of them by over 10, and by at most 26. Converging and vibrating the structures again in a triple-zeta basis on every atom moved 21 smaller cases' barriers by 1.2 kJ/mol (1.4%) on average, and by at most 4. The forces leave out the grid's response. Adding it, on a finer grid, moved 34 structures' free energies by 0.3 kJ/mol on average (0.4% of a typical barrier), and by at most 3.", "separate_reactants": {"about": "The zero of every level is the cluster alone at 1 mol/L, and the etchant together with its waters at 1 mol/L, each in the continuum.", "cluster": {"centre": "Ge2", "centre's_charge": 0.23, "centre's_neighbours": [{"atoms": "Ge2–H6", "group": "H, which leaves", "length_ang": 1.542, "bond_order": 0.97, "charge": -0.09}, {"atoms": "Ge2–Si1", "group": "SiH₃", "length_ang": 2.39, "bond_order": 1.01, "charge": 0.43, "angle_from_the_leaving_atom": 111}, {"atoms": "Ge2–H7", "group": "H", "length_ang": 1.542, "bond_order": 0.97, "charge": -0.09, "angle_from_the_leaving_atom": 108}, {"atoms": "Ge2–H8", "group": "H", "length_ang": 1.542, "bond_order": 0.97, "charge": -0.09, "angle_from_the_leaving_atom": 108}], "highest_filled_eV": -10.049, "lowest_empty_eV": 1.314}, "etchant_with_its_waters": {"molecules": "HF + 3 H₂O", "highest_filled_eV": -11.694}}, "mechanism": "direct: no adduct of the new group was found to lie on the path", "lowest_path_found": [{"point": "the reactants' complex", "molecules": "GeSiH₆ + HF + 3 H₂O", "free_energy_at_25_C_kJ_per_mol": {"ωB97M-V": 29.4, "PBE0-D3(BJ)": 27.9, "r²SCAN-D4": 29.3, "LC-ωPBE-D3(BJ)": 28.6, "CCSD(T)": 30.9, "ωB97M-V in C-PCM": 39.9}, "energy_without_thermal_terms_by_ωB97M-V_kJ_per_mol": -16.4, "centre": "Ge2", "centre's_charge": 0.22, "centre's_neighbours": [{"atoms": "Ge2–H3", "group": "H, which leaves", "length_ang": 1.543, "bond_order": 0.97, "charge": -0.08}, {"atoms": "Ge2–Si1", "group": "SiH₃", "length_ang": 2.389, "bond_order": 1.01, "charge": 0.43, "angle_from_the_leaving_atom": 111}, {"atoms": "Ge2–H11", "group": "H", "length_ang": 1.543, "bond_order": 0.97, "charge": -0.09, "angle_from_the_leaving_atom": 108}, {"atoms": "Ge2–H12", "group": "H", "length_ang": 1.543, "bond_order": 0.97, "charge": -0.09, "angle_from_the_leaving_atom": 108}]}, {"point": "saddle 1", "what": "Between the two ends of its descents, Ge2–F4 forms, Ge2–H3 breaks, H13 moves from F4 to O7, H14 moves from O5 to O6, H15 moves from O7 to O5 and H16 moves from O6 to H3.", "unstable_mode_per_cm": "1133i", "that_mode_mostly_changes": ["H3–H16", "O6–H16"], "free_energy_at_25_C_kJ_per_mol": {"ωB97M-V": 146.3, "PBE0-D3(BJ)": 141.8, "r²SCAN-D4": 130.1, "LC-ωPBE-D3(BJ)": 149.0, "CCSD(T)": 167.0, "ωB97M-V in C-PCM": 155.1}, "energy_without_thermal_terms_by_ωB97M-V_kJ_per_mol": 101.6, "centre": "Ge2", "centre's_charge": 0.48, "centre's_neighbours": [{"atoms": "Ge2–H3", "group": "H, which leaves", "length_ang": 1.805, "bond_order": 0.46, "charge": -0.23}, {"atoms": "Ge2–Si1", "group": "SiH₃", "length_ang": 2.389, "bond_order": 0.98, "charge": 0.43, "angle_from_the_leaving_atom": 94}, {"atoms": "Ge2–F4", "group": "F", "length_ang": 2.061, "bond_order": 0.29, "charge": -0.69, "hydrogen_bonds_accepted": 1, "angle_from_the_leaving_atom": 176}, {"atoms": "Ge2–H11", "group": "H", "length_ang": 1.533, "bond_order": 0.94, "charge": -0.09, "angle_from_the_leaving_atom": 89}, {"atoms": "Ge2–H12", "group": "H", "length_ang": 1.537, "bond_order": 0.94, "charge": -0.08, "angle_from_the_leaving_atom": 91}], "other_changing_bonds": [{"atoms": "H3–H16", "length_ang": 1.052, "bond_order": 0.34}, {"atoms": "O5–H14", "length_ang": 1.562, "bond_order": 0.18}, {"atoms": "O6–H14", "length_ang": 1.027, "bond_order": 0.66}, {"atoms": "O6–H16", "length_ang": 1.194, "bond_order": 0.45}]}, {"point": "the products' complex", "molecules": "GeSiH₅F + H₂ + 3 H₂O", "free_energy_at_25_C_kJ_per_mol": {"ωB97M-V": 14.3, "PBE0-D3(BJ)": 29.6, "r²SCAN-D4": 21.2, "LC-ωPBE-D3(BJ)": 20.7, "CCSD(T)": 23.7, "ωB97M-V in C-PCM": 15.7}, "energy_without_thermal_terms_by_ωB97M-V_kJ_per_mol": -7.0, "centre": "Ge2", "centre's_charge": 0.69, "centre's_neighbours": [{"atoms": "Ge2–H3", "group": "H₂, which leaves", "length_ang": 3.552, "bond_order": 0, "charge": 0.0}, {"atoms": "Ge2–Si1", "group": "SiH₃", "length_ang": 2.388, "bond_order": 0.98, "charge": 0.42}, {"atoms": "Ge2–F4", "group": "F", "length_ang": 1.859, "bond_order": 0.51, "charge": -0.65, "hydrogen_bonds_accepted": 0}, {"atoms": "Ge2–H11", "group": "H", "length_ang": 1.535, "bond_order": 0.94, "charge": -0.1}, {"atoms": "Ge2–H12", "group": "H", "length_ang": 1.535, "bond_order": 0.94, "charge": -0.09}]}], "barrier": {"at_25_C_kJ_per_mol": {"ωB97M-V": 146.3, "PBE0-D3(BJ)": 141.8, "r²SCAN-D4": 130.1, "LC-ωPBE-D3(BJ)": 149.0, "CCSD(T)": 167.0, "ωB97M-V in C-PCM": 155.1}, "range_over_the_methods_kJ_per_mol": 36.9, "that_range_as_percent_of_ωB97M-V's_barrier": 25, "by_ωB97M-V_it_runs": "from the separate reactants to saddle 1", "its_parts_by_ωB97M-V_kJ_per_mol": {"energy_in_a_vacuum": 128.9, "the_continuum": -27.3, "zero_point_energy": -2.1, "thermal_enthalpy": 0.2, "minus_T_times_entropy": 46.6}, "the_same_rise_by_the_structures'_B3LYP-D4_kJ_per_mol": 145.6}, "rates": [{"celsius": 25, "barrier_by_ωB97M-V_kJ_per_mol": 146.3, "log10_of_the_rate_per_second_with_1_mol_per_L_of_etchant": {"ωB97M-V": -12.8, "PBE0-D3(BJ)": -12.0, "r²SCAN-D4": -10.0, "LC-ωPBE-D3(BJ)": -13.3, "CCSD(T)": -16.5, "ωB97M-V in C-PCM": -14.4}, "log10_of_the_dilute_rate_constant_from_the_separate_reactants_by_ωB97M-V_L_per_mol_s": -12.8}, {"celsius": 80, "barrier_by_ωB97M-V_kJ_per_mol": 155.4, "log10_of_the_rate_per_second_with_1_mol_per_L_of_etchant": {"ωB97M-V": -10.1, "PBE0-D3(BJ)": -9.4, "r²SCAN-D4": -7.7, "LC-ωPBE-D3(BJ)": -10.5, "CCSD(T)": -13.2, "ωB97M-V in C-PCM": -11.4}}], "net_reaction": {"about": "That bond's reaction with the neutral reagent, between separate molecules in the continuum with no explicit water, each at 1 mol/L but for water, which is pure. Against eight measured equilibria, ωB97M-V's net reactions are 28 kJ/mol (109%) too favourable for the four in which HF replaces a borate's OH, and 6 (47%) off on average for the rest. Against the NBS tables (Wagman et al., J. Phys. Chem. Ref. Data 11, Suppl. 2, 1982), ωB97M-V in SMD hydrates a lone HF 14 kJ/mol (43%) too weakly, and a water 4 kJ/mol (16%) too strongly, which by itself makes the side with HF too high.", "smiles": "F + [SiH3][GeH3] >> [F][GeH2][SiH3] + [H][H]", "free_energy_at_25_C_kJ_per_mol": {"ωB97M-V": -25.3, "PBE0-D3(BJ)": -16.9, "r²SCAN-D4": -29.1, "LC-ωPBE-D3(BJ)": -20.6, "CCSD(T)": -17.2, "ωB97M-V in C-PCM": -25.4}, "energy_without_thermal_terms_by_ωB97M-V_kJ_per_mol": -21.6}, "starts_in_the_search": 10620, "series": ["Ge–H, with H or SiH₃ on the centre, in which what changes is the number of SiH₃ groups on the centre", "Ge(SiH₃)–H, with H or OH on the centre, in which what changes is the number of OH groups on the centre", "Ge(SiH₃)–H, with H or F on the centre, in which what changes is the number of F groups on the centre", "GeH₂(SiH₃)–H with each etchant"], "structures_ang": {"the separate cluster": ["Si -0.064 -1.006 -0.659", "Ge 0.063 0.990 0.649", "H -1.444 -1.201 -1.174", "H 0.865 -0.924 -1.816", "H 0.305 -2.189 0.162", "H -0.323 2.220 -0.197", "H 1.495 1.201 1.182", "H -0.896 0.911 1.854"], "the reactants' complex": ["Si 1.127 -1.549 1.283", "Ge 0.247 0.210 2.639", "H 0.598 -0.024 4.123", "F 1.249 0.468 -2.592", "O -1.094 -1.062 -2.460", "O 0.434 1.942 -0.860", "O -1.930 0.731 -0.535", "H 0.718 -1.379 -0.132", "H 0.630 -2.863 1.767", "H 2.612 -1.554 1.352", "H 0.828 1.576 2.220", "H -1.290 0.280 2.515", "H -0.458 1.549 -0.633", "H -0.245 -0.611 -2.643", "H -1.593 -1.004 -3.289", "H 0.948 1.100 -1.846", "H 0.958 1.891 -0.044", "H -1.735 0.014 -1.188", "H -2.005 0.286 0.323"], "saddle 1": ["Si -0.471 -0.931 -1.799", "Ge 1.123 -1.206 -0.041", "H -0.026 -2.117 1.012", "F 2.378 -0.032 -1.179", "O -1.026 1.658 0.992", "O -1.459 -0.690 1.991", "O 1.274 2.269 -0.408", "H -1.782 -1.539 -1.454", "H 0.054 -1.598 -3.019", "H -0.676 0.507 -2.100", "H 1.351 -0.207 1.098", "H 2.084 -2.404 -0.084", "H 1.735 1.464 -0.757", "H -1.278 0.241 1.600", "H -0.186 1.842 0.496", "H -0.699 -1.454 1.477", "H -2.353 -0.949 1.706", "H 1.045 2.790 -1.193", "H -1.089 2.357 1.661"], "the products' complex": ["Si -0.298 -0.980 1.409", "Ge 0.705 -1.006 -0.757", "H 1.950 -3.569 1.365", "F 0.079 -2.615 -1.449", "O -0.477 2.944 -0.093", "O -2.476 1.333 -1.119", "O 1.601 1.209 0.169", "H -1.208 -2.145 1.560", "H -1.076 0.270 1.590", "H 0.759 -1.051 2.447", "H 0.161 -0.071 -1.846", "H 2.213 -1.270 -0.859", "H -2.023 0.578 -1.527", "H -0.343 3.664 -0.728", "H -1.208 2.399 -0.473", "H 1.410 -4.015 1.068", "H -2.992 0.942 -0.395", "H 0.894 1.894 0.043", "H 2.330 1.488 -0.406"]}, "run_times": ["search by a learned potential (OrbMol-v2) plus a model of solvation, 2 runs (11 to 19 atoms): 238 to 1,000 s each on 16 vCPUs (AMD EPYC).", "convergence of saddles, with the descents to their ends, by B3LYP-D4 in C-PCM water, in PySCF (19 atoms): 497 s on 4 vCPUs (Intel Xeon).", "relaxation of the lowest candidates by B3LYP-D4 in C-PCM water, in PySCF, 7 runs (2 to 19 atoms): 12 to 364 s each on 4 vCPUs (AMD EPYC, Intel Xeon).", "vibrations by B3LYP-D4 in C-PCM water, in PySCF, 3 runs (19 atoms): 218 to 287 s each on 16 vCPUs (AMD EPYC).", "search by a learned potential (OrbMol-v2) plus a model of solvation, 4 runs (2 to 8 atoms): 11 to 25 s each on 4 vCPUs (AMD EPYC).", "vibrations by B3LYP-D4 in C-PCM water, in PySCF, 5 runs (2 to 11 atoms): 4 to 113 s each on 4 vCPUs (AMD EPYC, Intel Xeon).", "def2-TZVPD single points in PySCF, in four functionals in SMD water, and in ωB97M-V also in C-PCM and a vacuum, 8 runs (2 to 19 atoms): 5 to 346 s each on 4 vCPUs (AMD EPYC, Intel Xeon)."]}